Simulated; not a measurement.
{"series": "On oxides, a metal atom takes as many acac as its valence", "what_changes": "the surface", "about": "These values are gathered from the members' own records, and the series may have further members that aren't given here. A pair of members is compared in the methods that have both. The methods disagree on it if two put it in opposite orders, each by more than any stated margin, and it's otherwise too close to tell if one is within that margin. Signs are counted likewise. A percentage is null where the mean size is within the margin. Agreement between methods doesn't show that they're right.", "quantities": [{"quantity": "the energy to take up the last ligand from its acid, in eV", "methods_and_checks": ["A model of a step in thermal atomic layer etching. Materials and reagents are varied systematically, so this pair needn't be a known or workable etch. Each value is the energy of its equation's right side less the left, so a large positive one is a very unfavourable step. What isn't in square brackets is a gas. Each gas is the one written molecule, though some would condense or form dimers, as those of Al and Ga do strongly. Plane-wave PAW DFT, with no zero-point terms. Learned potentials proposed the structures, r²SCAN+rVV10 converged them, and any other method is a single point on those. RPBE has no dispersion term, so can put a state that dispersion binds, as it does a large adsorbed molecule, far too high. This sort missed our check against whether acetylacetone etches oxide powders continuously, a little or not at all, which tests only an order. Over 9 cases, the energy of an atom's whole removal from one flat face in r²SCAN+rVV10 put 7 of 20 like pairs (35%) in the measured order, where the mark was 75% and chance gives 50%. So these energies alone don't tell which oxides an acid etches. No other acid was tested. Split afterwards, 4 of 6 pairs of one valence were right, but only 3 of the other 14. The likely reason is that these energies lack the entropy of the gas that is used up, and so favour a metal that takes more ligands. With two or more ligands on the atom, one search alone can miss a far lower form. "], "members": [{"member": "amorphous SiO₂ with 1.4 free OH per nm²", "note": "No reliable value was found."}, {"member": "bare CaO(100)", "note": "[Ca with 1 acac, 1 H] + Hacac → [Ca with 2 acac, 2 H]. acac is acetylacetonate.", "HSE06-D3(BJ)": -2.21, "rev-vdW-DF2": -1.88, "RPBE": -0.96, "ωB97M-V": -2.23}, {"member": "bare CoO(100)", "note": "[Co with 1 acac, 1 H] + Hacac → [Co with 2 acac, 2 H]. With 2 acac, a form with a ligand on a neighbouring atom may lie lower. acac is acetylacetonate. HSE06-D3(BJ) and rev-vdW-DF2 are less sure here. Its own record lists a doubt.", "r²SCAN+rVV10": -1.65, "HSE06-D3(BJ)": -1.35, "rev-vdW-DF2": -1.45}, {"member": "bare Cr₂O₃(01-12)", "note": "[Cr with 2 acac, 2 H] + Hacac → [Cr with 3 acac, 3 H]. With 2 acac, 1 of the surface's own O has changed site. That state's energy includes this, on which the methods can differ much. With 3 acac, the Cr atom has moved 2.3 Å from its site, and is already partly removed. acac is acetylacetonate. By a learned potential, the surface with 2 acac on its Cr atom and 2 H on its O atoms is metastable by about 0.7 eV. Its own record lists a doubt.", "r²SCAN+rVV10": -1.59, "HSE06-D3(BJ)": -1.63, "rev-vdW-DF2": -1.06, "RPBE": -0.03}, {"member": "bare CuO(111)", "note": "[Cu with 1 acac, 1 H] + Hacac → [Cu with 2 acac, 2 H]. With 2 acac, 1 of the surface's own O has changed site. That state's energy includes this, on which the methods can differ much. acac is acetylacetonate. By a learned potential, the surface with 2 acac on its Cu atom and 2 H on its O atoms is metastable by about 0.3 eV. RPBE and rev-vdW-DF2 are less sure here. Its own record lists a doubt.", "r²SCAN+rVV10": -1.38, "HSE06-D3(BJ)": -1.16, "rev-vdW-DF2": -0.8}, {"member": "bare Cu₂O(111)", "note": "[surface] + Hacac → [Cu with 1 acac, 1 H]. acac is acetylacetonate. Its own record lists a doubt.", "r²SCAN+rVV10": -1.44, "HSE06-D3(BJ)": -1.31, "rev-vdW-DF2": -0.99, "RPBE": 0.18}, {"member": "bare MgO(100)", "note": "[Mg with 1 acac, 1 H] + Hacac → [Mg with 2 acac, 2 H]. With 2 acac, the Mg atom has moved 2.9 Å from its site, and is already partly removed. acac is acetylacetonate. By a learned potential, the surface with 2 acac on its Mg atom and 2 H on its O atoms is metastable by about 0.2 eV.", "r²SCAN+rVV10": -1.39, "HSE06-D3(BJ)": -1.41, "rev-vdW-DF2": -1.11, "RPBE": 0.02, "ωB97M-V": -1.43}, {"member": "bare MnO(100)", "note": "[Mn with 1 acac, 1 H] + Hacac → [Mn with 2 acac, 2 H]. With 2 acac, the Mn atom has moved 3.0 Å from its site, and is already partly removed. acac is acetylacetonate. HSE06-D3(BJ) is less sure here. Its own record lists a doubt.", "r²SCAN+rVV10": -1.57, "HSE06-D3(BJ)": -1.65, "rev-vdW-DF2": -1.38, "RPBE": -0.09}, {"member": "bare NiO(100)", "note": "[Ni with 1 acac, 1 H] + Hacac → [Ni with 2 acac, 2 H]. With 2 acac, the Ni atom has moved 2.9 Å from its site, and is already partly removed. acac is acetylacetonate. HSE06-D3(BJ) is less sure here.", "r²SCAN+rVV10": -1.59, "HSE06-D3(BJ)": -1.42, "rev-vdW-DF2": -1.39, "ωB97M-V": -1.42}, {"member": "bare amorphous Al₂O₃", "note": "[Al with 2 acac, 2 H] + Hacac → [Al with 3 acac, 3 H]. With 3 acac, 1 of the surface's own O has changed site. That state's energy includes this, on which the methods can differ much. With 3 acac, the Al atom has moved 3.6 Å from its site, and is already partly removed. acac is acetylacetonate. By a learned potential, the surface with 2 acac on its Al atom and 2 H on its O atoms is metastable by about 0.5 eV. Its own record lists a doubt.", "r²SCAN+rVV10": -1.17, "HSE06-D3(BJ)": -1.12, "rev-vdW-DF2": -1.07, "RPBE": 0.4, "ωB97M-V": -1.4}, {"member": "bare amorphous HfO₂", "note": "[Hf with 3 acac, 3 H] + Hacac → [Hf with 4 acac, 4 H]. With 3 acac, the Hf atom has moved 2.8 Å from its site, and is already partly removed. With 3 acac, a ligand is mainly bonded to a neighbouring Hf atom. With 4 acac, the Hf atom has moved 5.6 Å from its site, and is already partly removed. acac is acetylacetonate. By a learned potential, the surface with 4 acac on its Hf atom and 4 H on its O atoms is metastable by about 0.3 eV. Its own record lists a doubt.", "r²SCAN+rVV10": -0.82, "HSE06-D3(BJ)": -0.68, "rev-vdW-DF2": -0.6, "RPBE": 0.44, "ωB97M-V": -0.94}, {"member": "bare anatase TiO₂(101)", "note": "[Ti with 3 acac, 3 H] + Hacac → [Ti with 4 acac, 4 H]. With 3 acac, 1 proton lies under the surface, and no way there was calculated. So that state's energy isn't that of binding on top. With 3 acac, the Ti atom has moved 3.2 Å from its site, and is already partly removed. With 4 acac, the Ti atom has moved 3.2 Å from its site, and is already partly removed. acac is acetylacetonate. By a learned potential, the surface with 3 acac on its Ti atom and 3 H on its O atoms is metastable by about 0.5 eV. Its own record lists a doubt.", "r²SCAN+rVV10": -0.95, "HSE06-D3(BJ)": -0.84, "rev-vdW-DF2": -0.56, "RPBE": 1.34, "ωB97M-V": -1.02}, {"member": "bare bixbyite In₂O₃(111)", "note": "[In with 2 acac, 2 H] + Hacac → [In with 3 acac, 3 H]. With 2 acac, 1 of the surface's own O has changed site. That state's energy includes this, on which the methods can differ much. acac is acetylacetonate. By a learned potential, the surface with 3 acac on its In atom and 3 H on its O atoms is metastable by about 1.5 eV. Its own record lists a doubt.", "r²SCAN+rVV10": -1.21, "HSE06-D3(BJ)": -1.07, "rev-vdW-DF2": -1.01, "RPBE": 0.16, "ωB97M-V": -1.24}, {"member": "bare bixbyite Sc₂O₃(111)", "note": "[Sc with 2 acac, 2 H] + Hacac → [Sc with 3 acac, 3 H]. With 2 acac, 1 of the surface's own O has changed site. That state's energy includes this, on which the methods can differ much. With 2 acac, a ligand is mainly bonded to a neighbouring Sc atom. With 3 acac, the Sc atom has moved 2.3 Å from its site, and is already partly removed. acac is acetylacetonate. By a learned potential, the surface with 3 acac on its Sc atom and 3 H on its O atoms is metastable by about 1.4 eV. Its own record lists a doubt.", "r²SCAN+rVV10": -1.26, "HSE06-D3(BJ)": -1.35, "rev-vdW-DF2": -1.07, "RPBE": -0.08, "ωB97M-V": -1.31}, {"member": "bare bixbyite Y₂O₃(111)", "note": "No reliable value was found."}, {"member": "bare hexagonal La₂O₃(0001)", "note": "[La with 2 acac, 2 H] + Hacac → [La with 3 acac, 3 H]. With 3 acac, 1 of the surface's own O has changed site. That state's energy includes this, on which the methods can differ much. acac is acetylacetonate. By a learned potential, the surface with 3 acac on its La atom and 3 H on its O atoms is metastable by about 0.3 eV. Its own record lists a doubt.", "r²SCAN+rVV10": -2.21, "HSE06-D3(BJ)": -2.32, "rev-vdW-DF2": -1.82, "RPBE": -0.16, "ωB97M-V": -2.44}, {"member": "bare monoclinic HfO₂(-111)", "note": "[Hf with 3 acac, 3 H] + Hacac → [Hf with 4 acac, 4 H]. With 3 acac, 1 proton lies under the surface, and no way there was calculated. So that state's energy isn't that of binding on top. With 4 acac, 1 proton lies under the surface, and no way there was calculated. So that state's energy isn't that of binding on top. With 4 acac, the Hf atom has moved 4.2 Å from its site, and is already partly removed. acac is acetylacetonate. By a learned potential, the surface with 3 acac on its Hf atom and 3 H on its O atoms is metastable by about 1.5 eV. Its own record lists a doubt.", "r²SCAN+rVV10": -1.32, "HSE06-D3(BJ)": -1.37, "rev-vdW-DF2": -1.12, "ωB97M-V": -1.42}, {"member": "bare monoclinic ZrO₂(-111)", "note": "[Zr with 3 acac, 3 H] + Hacac → [Zr with 4 acac, 4 H]. With 3 acac, 1 proton lies under the surface, and no way there was calculated. So that state's energy isn't that of binding on top. With 4 acac, 1 proton lies under the surface, and no way there was calculated. So that state's energy isn't that of binding on top. With 4 acac, the Zr atom has moved 4.2 Å from its site, and is already partly removed. acac is acetylacetonate. By a learned potential, the surface with 3 acac on its Zr atom and 3 H on its O atoms is metastable by about 1.4 eV. Its own record lists a doubt.", "r²SCAN+rVV10": -1.12, "HSE06-D3(BJ)": -1.2, "rev-vdW-DF2": -0.97, "ωB97M-V": -1.27}, {"member": "bare rutile GeO₂(110)", "note": "[Ge with 3 acac, 3 H] + Hacac → [Ge with 4 acac, 4 H]. With 3 acac, the Ge atom has moved 4.5 Å from its site, and is already partly removed. With 4 acac, the Ge atom has moved 6.0 Å from its site, and is already partly removed. acac is acetylacetonate. Its own record lists a doubt.", "r²SCAN+rVV10": -0.43, "HSE06-D3(BJ)": -0.33, "rev-vdW-DF2": -0.03, "ωB97M-V": -0.67}, {"member": "bare rutile SnO₂(110)", "note": "[Sn with 3 acac, 3 H] + Hacac → [Sn with 4 acac, 4 H]. With 3 acac, the Sn atom has moved 6.6 Å from its site, and is already partly removed. With 4 acac, the Sn atom has moved 6.6 Å from its site, and is already partly removed. acac is acetylacetonate. By a learned potential, the surface with 3 acac on its Sn atom and 3 H on its O atoms is metastable by about 1.9 eV. Its own record lists a doubt.", "r²SCAN+rVV10": -2.07, "HSE06-D3(BJ)": -1.9, "rev-vdW-DF2": -1.48, "RPBE": 0.9, "ωB97M-V": -2.29}, {"member": "bare rutile TiO₂(110)", "note": "[Ti with 3 acac, 3 H] + Hacac → [Ti with 4 acac, 4 H]. With 3 acac, the Ti atom has moved 5.5 Å from its site, and is already partly removed. With 4 acac, the Ti atom has moved 6.0 Å from its site, and is already partly removed. acac is acetylacetonate. By a learned potential, the surface with 3 acac on its Ti atom and 3 H on its O atoms is metastable by about 1.1 eV. Its own record lists a doubt.", "r²SCAN+rVV10": -1.05, "HSE06-D3(BJ)": -0.98, "rev-vdW-DF2": -0.82, "RPBE": 0.9, "ωB97M-V": -1.09}, {"member": "bare wurtzite ZnO(10-10)", "note": "[Zn with 1 acac, 1 H] + Hacac → [Zn with 2 acac, 2 H]. With 2 acac, the Zn atom has moved 4.4 Å from its site, and is already partly removed. acac is acetylacetonate. By a learned potential, the surface with 2 acac on its Zn atom and 2 H on its O atoms is metastable by about 0.7 eV. Its own record lists a doubt.", "r²SCAN+rVV10": -1.7, "HSE06-D3(BJ)": -1.67, "rev-vdW-DF2": -1.35, "RPBE": -0.12, "ωB97M-V": -1.83}, {"member": "bare α-Al₂O₃(0001)", "note": "[Al with 2 acac, 2 H] + Hacac → [Al with 3 acac, 3 H]. With 2 acac, the Al atom has moved 2.8 Å from its site. With 3 acac, the Al atom has moved 3.0 Å from its site. acac is acetylacetonate. Its own record lists a doubt.", "r²SCAN+rVV10": -2.87, "HSE06-D3(BJ)": -2.81, "rev-vdW-DF2": -2.53, "RPBE": -0.89, "ωB97M-V": -2.94}, {"member": "bare α-Fe₂O₃(01-12)", "note": "[Fe with 2 acac, 2 H] + Hacac → [Fe with 3 acac, 3 H]. With 2 acac, the Fe atom has moved 2.1 Å from its site, and is already partly removed. With 3 acac, the Fe atom has moved 2.3 Å from its site, and is already partly removed. acac is acetylacetonate. By a learned potential, the surface with 2 acac on its Fe atom and 2 H on its O atoms is metastable by about 0.8 eV. HSE06-D3(BJ) is less sure here. Its own record lists a doubt.", "r²SCAN+rVV10": -1.55, "HSE06-D3(BJ)": -1.44, "rev-vdW-DF2": -0.95, "RPBE": 0.65}, {"member": "bare β-Ga₂O₃(010)", "note": "[Ga with 2 acac, 2 H] + Hacac → [Ga with 3 acac, 3 H]. With 2 acac, 1 of the surface's own O has changed site. That state's energy includes this, on which the methods can differ much. With 2 acac, the Ga atom has moved 3.5 Å from its site, and is already partly removed. With 3 acac, 1 of the surface's own O has changed site. That state's energy includes this, on which the methods can differ much. With 3 acac, the Ga atom has moved 3.5 Å from its site, and is already partly removed. acac is acetylacetonate. The whole face can rebuild to a lower form. Its own record lists a doubt.", "r²SCAN+rVV10": -2.29, "HSE06-D3(BJ)": -2.11, "rev-vdW-DF2": -1.72, "RPBE": 0.51, "ωB97M-V": -2.37}]}, {"quantity": "the energy for the atom to leave with its ligands, in eV", "methods_and_checks": ["A model of a step in thermal atomic layer etching. Materials and reagents are varied systematically, so this pair needn't be a known or workable etch. Each value is the energy of its equation's right side less the left, so a large positive one is a very unfavourable step. What isn't in square brackets is a gas. Each gas is the one written molecule, though some would condense or form dimers, as those of Al and Ga do strongly. Plane-wave PAW DFT, with no zero-point terms. Learned potentials proposed the structures, r²SCAN+rVV10 converged them, and any other method is a single point on those. RPBE has no dispersion term, so can put a state that dispersion binds, as it does a large adsorbed molecule, far too high. This sort missed our check against whether acetylacetone etches oxide powders continuously, a little or not at all, which tests only an order. Over 9 cases, the energy of an atom's whole removal from one flat face in r²SCAN+rVV10 put 7 of 20 like pairs (35%) in the measured order, where the mark was 75% and chance gives 50%. So these energies alone don't tell which oxides an acid etches. No other acid was tested. Split afterwards, 4 of 6 pairs of one valence were right, but only 3 of the other 14. The likely reason is that these energies lack the entropy of the gas that is used up, and so favour a metal that takes more ligands. With two or more ligands on the atom, one search alone can miss a far lower form. "], "members": [{"member": "amorphous SiO₂ with 1.4 free OH per nm²", "note": "No reliable value was found."}, {"member": "bare CaO(100)", "note": "[Ca with 2 acac, 2 H] → [vacancy, 2 H] + Ca(acac)₂.", "r²SCAN+rVV10": 3.87, "HSE06-D3(BJ)": 4.29, "rev-vdW-DF2": 3.35, "RPBE": 1.14, "ωB97M-V": 3.97}, {"member": "bare CoO(100)", "note": "[Co with 2 acac, 2 H] → [vacancy, 2 H] + Co(acac)₂. With 2 acac, a form with a ligand on a neighbouring atom may lie lower. In r²SCAN+rVV10 another spin of Co(acac)₂ lies within 0.3 eV, which the other methods didn't calculate and may prefer. HSE06-D3(BJ) and rev-vdW-DF2 are less sure here. Its own record lists a doubt.", "r²SCAN+rVV10": 2.69, "HSE06-D3(BJ)": 2.57, "rev-vdW-DF2": 1.85, "RPBE": -0.99}, {"member": "bare Cr₂O₃(01-12)", "note": "[Cr with 3 acac, 3 H] → [vacancy, 3 H] + Cr(acac)₃. With 3 acac, the Cr atom has moved 2.3 Å from its site, and is already partly removed. By a learned potential, the surface with 3 acac on its Cr atom and 3 H on its O atoms is metastable by about 0.2 eV. HSE06-D3(BJ) is less sure here. Its own record lists a doubt.", "r²SCAN+rVV10": 4.05, "HSE06-D3(BJ)": 3.98, "rev-vdW-DF2": 3.0, "RPBE": -0.75}, {"member": "bare CuO(111)", "note": "[Cu with 2 acac, 2 H] → [vacancy, 2 H] + Cu(acac)₂. With 2 acac, 1 of the surface's own O has changed site. That state's energy includes this, on which the methods can differ much. By a learned potential, the surface with 2 acac on its Cu atom and 2 H on its O atoms is metastable by about 0.3 eV. RPBE and rev-vdW-DF2 are less sure here. Its own record lists a doubt.", "r²SCAN+rVV10": 2.9, "HSE06-D3(BJ)": 2.61, "rev-vdW-DF2": 1.92}, {"member": "bare Cu₂O(111)", "note": "[Cu with 1 acac, 1 H] → [vacancy, 1 H] + Cu(acac). Around the vacancy, 1 of the surface's own O has changed site. That state's energy includes this, on which the methods can differ much. In the surface without its Cu atom and with 1 H in its place, the gap has all but closed in r²SCAN+rVV10, and the methods can differ much over that. In r²SCAN+rVV10 the vacancy can heal by 0.2 eV. RPBE and rev-vdW-DF2 are less sure here. Its own record lists a doubt.", "r²SCAN+rVV10": 3.18, "HSE06-D3(BJ)": 3.91, "rev-vdW-DF2": 2.52, "RPBE": 0.91}, {"member": "bare MgO(100)", "note": "[Mg with 2 acac, 2 H] → [vacancy, 2 H] + Mg(acac)₂. With 2 acac, the Mg atom has moved 2.9 Å from its site, and is already partly removed. By a learned potential, the surface with 2 acac on its Mg atom and 2 H on its O atoms is metastable by about 0.2 eV.", "r²SCAN+rVV10": 2.73, "HSE06-D3(BJ)": 3.17, "rev-vdW-DF2": 2.23, "RPBE": 0.2, "ωB97M-V": 2.77}, {"member": "bare MnO(100)", "note": "[Mn with 2 acac, 2 H] → [vacancy, 2 H] + Mn(acac)₂. With 2 acac, the Mn atom has moved 3.0 Å from its site, and is already partly removed. HSE06-D3(BJ) is less sure here. Its own record lists a doubt.", "r²SCAN+rVV10": 2.85, "HSE06-D3(BJ)": 3.2, "rev-vdW-DF2": 2.21}, {"member": "bare NiO(100)", "note": "[Ni with 2 acac, 2 H] → [vacancy, 2 H] + Ni(acac)₂. With 2 acac, the Ni atom has moved 2.9 Å from its site, and is already partly removed. In r²SCAN+rVV10 another spin of Ni(acac)₂ lies within 0.3 eV, which the other methods didn't calculate and may prefer. The Ni ion's spin changes, on which methods differ much. HSE06-D3(BJ) is less sure here.", "r²SCAN+rVV10": 2.97, "HSE06-D3(BJ)": 3.07, "rev-vdW-DF2": 1.64, "RPBE": -0.83, "ωB97M-V": 3.15}, {"member": "bare amorphous Al₂O₃", "note": "[Al with 3 acac, 3 H] → [vacancy, 3 H] + Al(acac)₃. With 3 acac, 1 of the surface's own O has changed site. That state's energy includes this, on which the methods can differ much. With 3 acac, the Al atom has moved 3.6 Å from its site, and is already partly removed. Around the vacancy, 1 of the surface's own O has changed site. That state's energy includes this, on which the methods can differ much. Its own record lists a doubt.", "r²SCAN+rVV10": 2.48, "HSE06-D3(BJ)": 2.65, "rev-vdW-DF2": 2.19, "RPBE": -0.53, "ωB97M-V": 2.82}, {"member": "bare amorphous HfO₂", "note": "[Hf with 4 acac, 4 H] → [vacancy, 4 H] + Hf(acac)₄. With 4 acac, the Hf atom has moved 5.6 Å from its site, and is already partly removed. By a learned potential, the surface with 4 acac on its Hf atom and 4 H on its O atoms is metastable by about 0.3 eV. Its own record lists a doubt.", "r²SCAN+rVV10": 2.88, "HSE06-D3(BJ)": 3.11, "rev-vdW-DF2": 2.31, "RPBE": -0.99, "ωB97M-V": 3.13}, {"member": "bare anatase TiO₂(101)", "note": "[Ti with 4 acac, 4 H] → [vacancy, 4 H] + Ti(acac)₄. With 4 acac, the Ti atom has moved 3.2 Å from its site, and is already partly removed. Around the vacancy, 1 proton lies under the surface, and no way there was calculated. So that state's energy isn't that of binding on top. Its own record lists a doubt.", "r²SCAN+rVV10": 3.37, "HSE06-D3(BJ)": 3.88, "rev-vdW-DF2": 2.72, "RPBE": -0.59, "ωB97M-V": 3.63}, {"member": "bare bixbyite In₂O₃(111)", "note": "[In with 3 acac, 3 H] → [vacancy, 3 H] + In(acac)₃. By a learned potential, the surface with 3 acac on its In atom and 3 H on its O atoms is metastable by about 1.5 eV. Its own record lists a doubt.", "r²SCAN+rVV10": 3.73, "HSE06-D3(BJ)": 3.61, "rev-vdW-DF2": 2.83, "RPBE": -0.67, "ωB97M-V": 3.95}, {"member": "bare bixbyite Sc₂O₃(111)", "note": "[Sc with 3 acac, 3 H] → [vacancy, 3 H] + Sc(acac)₃. With 3 acac, the Sc atom has moved 2.3 Å from its site, and is already partly removed. By a learned potential, the surface with 3 acac on its Sc atom and 3 H on its O atoms is metastable by about 1.4 eV. Its own record lists a doubt.", "r²SCAN+rVV10": 4.16, "HSE06-D3(BJ)": 4.62, "rev-vdW-DF2": 3.46, "RPBE": 0.05, "ωB97M-V": 4.48}, {"member": "bare bixbyite Y₂O₃(111)", "note": "No reliable value was found."}, {"member": "bare hexagonal La₂O₃(0001)", "note": "[La with 3 acac, 3 H] → [vacancy, 3 H] + La(acac)₃. With 3 acac, 1 of the surface's own O has changed site. That state's energy includes this, on which the methods can differ much. By a learned potential, the surface with 3 acac on its La atom and 3 H on its O atoms is metastable by about 0.3 eV. Its own record lists a doubt.", "r²SCAN+rVV10": 4.62, "HSE06-D3(BJ)": 5.01, "rev-vdW-DF2": 3.69, "RPBE": -0.91, "ωB97M-V": 4.9}, {"member": "bare monoclinic HfO₂(-111)", "note": "[Hf with 4 acac, 4 H] → [vacancy, 4 H] + Hf(acac)₄. With 4 acac, 1 proton lies under the surface, and no way there was calculated. So that state's energy isn't that of binding on top. With 4 acac, the Hf atom has moved 4.2 Å from its site, and is already partly removed. By a learned potential, the surface with 4 acac on its Hf atom and 4 H on its O atoms is metastable by about 1.0 eV. Its own record lists a doubt.", "r²SCAN+rVV10": 4.48, "HSE06-D3(BJ)": 4.81, "rev-vdW-DF2": 3.64, "ωB97M-V": 4.82}, {"member": "bare monoclinic ZrO₂(-111)", "note": "[Zr with 4 acac, 4 H] → [vacancy, 4 H] + Zr(acac)₄. With 4 acac, 1 proton lies under the surface, and no way there was calculated. So that state's energy isn't that of binding on top. With 4 acac, the Zr atom has moved 4.2 Å from its site, and is already partly removed. By a learned potential, the surface with 4 acac on its Zr atom and 4 H on its O atoms is metastable by about 0.8 eV. Its own record lists a doubt.", "r²SCAN+rVV10": 4.2, "HSE06-D3(BJ)": 4.7, "rev-vdW-DF2": 3.5, "RPBE": -0.6, "ωB97M-V": 4.64}, {"member": "bare rutile GeO₂(110)", "note": "[Ge with 4 acac, 4 H] → [vacancy, 4 H] + Ge(acac)₄. With 4 acac, the Ge atom has moved 6.0 Å from its site, and is already partly removed. Its own record lists a doubt.", "r²SCAN+rVV10": 3.5, "HSE06-D3(BJ)": 3.43, "rev-vdW-DF2": 2.64, "ωB97M-V": 3.84}, {"member": "bare rutile SnO₂(110)", "note": "[Sn with 4 acac, 4 H] → [vacancy, 4 H] + Sn(acac)₄. With 4 acac, the Sn atom has moved 6.6 Å from its site, and is already partly removed. By a learned potential, the surface with 4 acac on its Sn atom and 4 H on its O atoms is metastable by about 0.3 eV. Its own record lists a doubt.", "r²SCAN+rVV10": 5.12, "HSE06-D3(BJ)": 5.29, "rev-vdW-DF2": 4.04, "ωB97M-V": 5.66}, {"member": "bare rutile TiO₂(110)", "note": "[Ti with 4 acac, 4 H] → [vacancy, 4 H] + Ti(acac)₄. With 4 acac, the Ti atom has moved 6.0 Å from its site, and is already partly removed. Its own record lists a doubt.", "r²SCAN+rVV10": 3.73, "HSE06-D3(BJ)": 4.29, "rev-vdW-DF2": 3.11, "RPBE": -1.32, "ωB97M-V": 4.17}, {"member": "bare wurtzite ZnO(10-10)", "note": "[Zn with 2 acac, 2 H] → [vacancy, 2 H] + Zn(acac)₂. With 2 acac, the Zn atom has moved 4.4 Å from its site, and is already partly removed. By a learned potential, the surface with 2 acac on its Zn atom and 2 H on its O atoms is metastable by about 0.7 eV. Its own record lists a doubt.", "r²SCAN+rVV10": 3.21, "HSE06-D3(BJ)": 3.19, "rev-vdW-DF2": 2.6, "RPBE": 0.29, "ωB97M-V": 3.3}, {"member": "bare α-Al₂O₃(0001)", "note": "[Al with 3 acac, 3 H] → [vacancy, 3 H] + Al(acac)₃. With 3 acac, the Al atom has moved 3.0 Å from its site. Its own record lists a doubt.", "r²SCAN+rVV10": 5.62, "HSE06-D3(BJ)": 6.04, "rev-vdW-DF2": 5.06, "RPBE": 1.69, "ωB97M-V": 5.83}, {"member": "bare α-Fe₂O₃(01-12)", "note": "[Fe with 3 acac, 3 H] → [vacancy, 3 H] + Fe(acac)₃. With 3 acac, the Fe atom has moved 2.3 Å from its site, and is already partly removed. In r²SCAN+rVV10 another spin of Fe(acac)₃ lies within 0.3 eV, which the other methods didn't calculate and may prefer. By a learned potential, the surface with 3 acac on its Fe atom and 3 H on its O atoms is metastable by about 0.7 eV. HSE06-D3(BJ) is less sure here. Its own record lists a doubt.", "r²SCAN+rVV10": 3.36, "HSE06-D3(BJ)": 3.15, "rev-vdW-DF2": 2.32, "RPBE": -1.06}, {"member": "bare β-Ga₂O₃(010)", "note": "[Ga with 3 acac, 3 H] → [vacancy, 3 H] + Ga(acac)₃. With 3 acac, 1 of the surface's own O has changed site. That state's energy includes this, on which the methods can differ much. With 3 acac, the Ga atom has moved 3.5 Å from its site, and is already partly removed. Around the vacancy, 1 of the surface's own O has changed site. That state's energy includes this, on which the methods can differ much. The whole face can rebuild to a lower form. Its own record lists a doubt.", "r²SCAN+rVV10": 4.45, "HSE06-D3(BJ)": 4.37, "rev-vdW-DF2": 3.51, "RPBE": -0.23, "ωB97M-V": 4.64}]}, {"quantity": "the energy of the whole removal from this site, in eV", "methods_and_checks": ["A model of a step in thermal atomic layer etching. Materials and reagents are varied systematically, so this pair needn't be a known or workable etch. Each value is the energy of its equation's right side less the left, so a large positive one is a very unfavourable step. What isn't in square brackets is a gas. Each gas is the one written molecule, though some would condense or form dimers, as those of Al and Ga do strongly. Plane-wave PAW DFT, with no zero-point terms. Learned potentials proposed the structures, r²SCAN+rVV10 converged them, and any other method is a single point on those. RPBE has no dispersion term, so can put a state that dispersion binds, as it does a large adsorbed molecule, far too high. This sort missed our check against whether acetylacetone etches oxide powders continuously, a little or not at all, which tests only an order. Over 9 cases, the energy of an atom's whole removal from one flat face in r²SCAN+rVV10 put 7 of 20 like pairs (35%) in the measured order, where the mark was 75% and chance gives 50%. So these energies alone don't tell which oxides an acid etches. No other acid was tested. Split afterwards, 4 of 6 pairs of one valence were right, but only 3 of the other 14. The likely reason is that these energies lack the entropy of the gas that is used up, and so favour a metal that takes more ligands. With two or more ligands on the atom, one search alone can miss a far lower form. "], "members": [{"member": "amorphous SiO₂ with 1.4 free OH per nm²", "note": "[surface] + 4 Hacac → [vacancy, 4 H] + Si(acac)₄. Around the vacancy, 1 proton lies under the surface, and no way there was calculated. So that state's energy isn't that of binding on top. Around the vacancy, 1 of the surface's own O has changed site. That state's energy includes this, on which the methods can differ much. By a learned potential, the surface without its Si atom and with 4 H in its place is metastable by about 1.1 eV. The reacting Si is in a strained three-membered ring, so it's probably more reactive than most of a silica surface. The whole face can rebuild to a lower form. Its own record lists a doubt.", "r²SCAN+rVV10": -1.88, "HSE06-D3(BJ)": -1.62, "rev-vdW-DF2": -1.39, "RPBE": 0.44, "ωB97M-V": -2.01}, {"member": "bare CaO(100)", "note": "[surface] + 2 Hacac → [vacancy, 2 H] + Ca(acac)₂.", "r²SCAN+rVV10": -0.53, "HSE06-D3(BJ)": -0.32, "rev-vdW-DF2": -0.45, "RPBE": -0.82, "ωB97M-V": -0.56}, {"member": "bare CoO(100)", "note": "[surface] + 2 Hacac → [vacancy, 2 H] + Co(acac)₂. In r²SCAN+rVV10 another spin of Co(acac)₂ lies within 0.3 eV, which the other methods didn't calculate and may prefer. HSE06-D3(BJ) and rev-vdW-DF2 are less sure here. Its own record lists a doubt.", "r²SCAN+rVV10": -0.48, "HSE06-D3(BJ)": -0.17, "rev-vdW-DF2": -0.89, "RPBE": -0.74}, {"member": "bare Cr₂O₃(01-12)", "note": "[surface] + 3 Hacac → [vacancy, 3 H] + Cr(acac)₃. HSE06-D3(BJ) is less sure here. Its own record lists a doubt.", "r²SCAN+rVV10": -2.28, "HSE06-D3(BJ)": -2.01, "rev-vdW-DF2": -1.86, "RPBE": -1.28, "ωB97M-V": -2.36}, {"member": "bare CuO(111)", "note": "[surface] + 2 Hacac → [vacancy, 2 H] + Cu(acac)₂. RPBE and rev-vdW-DF2 are less sure here. Its own record lists a doubt.", "r²SCAN+rVV10": -0.81, "HSE06-D3(BJ)": -0.89}, {"member": "bare Cu₂O(111)", "note": "[surface] + Hacac → [vacancy, 1 H] + Cu(acac). Around the vacancy, 1 of the surface's own O has changed site. That state's energy includes this, on which the methods can differ much. In the surface without its Cu atom and with 1 H in its place, the gap has all but closed in r²SCAN+rVV10, and the methods can differ much over that. In r²SCAN+rVV10 the vacancy can heal by 0.2 eV. RPBE and rev-vdW-DF2 are less sure here. Its own record lists a doubt.", "r²SCAN+rVV10": 1.74, "HSE06-D3(BJ)": 2.6, "rev-vdW-DF2": 1.53}, {"member": "bare MgO(100)", "note": "[surface] + 2 Hacac → [vacancy, 2 H] + Mg(acac)₂.", "r²SCAN+rVV10": -0.11, "HSE06-D3(BJ)": 0.18, "rev-vdW-DF2": -0.03, "RPBE": -0.06}, {"member": "bare MnO(100)", "note": "[surface] + 2 Hacac → [vacancy, 2 H] + Mn(acac)₂. HSE06-D3(BJ) is less sure here. Its own record lists a doubt.", "HSE06-D3(BJ)": 0.07, "rev-vdW-DF2": -0.42, "RPBE": -0.44, "ωB97M-V": 0.11}, {"member": "bare NiO(100)", "note": "[surface] + 2 Hacac → [vacancy, 2 H] + Ni(acac)₂. In r²SCAN+rVV10 another spin of Ni(acac)₂ lies within 0.3 eV, which the other methods didn't calculate and may prefer. The Ni ion's spin changes, on which methods differ much. HSE06-D3(BJ) is less sure here.", "r²SCAN+rVV10": -0.03, "HSE06-D3(BJ)": 0.43, "rev-vdW-DF2": -0.7, "RPBE": -0.39, "ωB97M-V": 0.33}, {"member": "bare amorphous Al₂O₃", "note": "[surface] + 3 Hacac → [vacancy, 3 H] + Al(acac)₃. Around the vacancy, 1 of the surface's own O has changed site. That state's energy includes this, on which the methods can differ much. Its own record lists a doubt.", "r²SCAN+rVV10": -3.95, "HSE06-D3(BJ)": -3.63, "rev-vdW-DF2": -3.5, "RPBE": -2.62, "ωB97M-V": -3.93}, {"member": "bare amorphous HfO₂", "note": "[surface] + 4 Hacac → [vacancy, 4 H] + Hf(acac)₄. Its own record lists a doubt.", "r²SCAN+rVV10": -4.0, "HSE06-D3(BJ)": -3.55, "rev-vdW-DF2": -3.39, "RPBE": -1.95, "ωB97M-V": -4.16}, {"member": "bare anatase TiO₂(101)", "note": "[surface] + 4 Hacac → [vacancy, 4 H] + Ti(acac)₄. Around the vacancy, 1 proton lies under the surface, and no way there was calculated. So that state's energy isn't that of binding on top. Its own record lists a doubt.", "r²SCAN+rVV10": -0.85, "HSE06-D3(BJ)": -0.08, "rev-vdW-DF2": -0.51, "RPBE": 1.09, "ωB97M-V": -0.78}, {"member": "bare bixbyite In₂O₃(111)", "note": "[surface] + 3 Hacac → [vacancy, 3 H] + In(acac)₃. Its own record lists a doubt.", "r²SCAN+rVV10": -1.12, "HSE06-D3(BJ)": -0.94, "rev-vdW-DF2": -0.76, "RPBE": -0.5, "ωB97M-V": -1.2}, {"member": "bare bixbyite Sc₂O₃(111)", "note": "[surface] + 3 Hacac → [vacancy, 3 H] + Sc(acac)₃. Its own record lists a doubt.", "r²SCAN+rVV10": -1.5, "HSE06-D3(BJ)": -1.27, "rev-vdW-DF2": -1.27, "RPBE": -1.13, "ωB97M-V": -1.6}, {"member": "bare bixbyite Y₂O₃(111)", "note": "[surface] + 3 Hacac → [vacancy, 3 H] + Y(acac)₃.", "r²SCAN+rVV10": -1.65, "HSE06-D3(BJ)": -1.53, "rev-vdW-DF2": -1.46, "RPBE": -1.55, "ωB97M-V": -1.77}, {"member": "bare hexagonal La₂O₃(0001)", "note": "[surface] + 3 Hacac → [vacancy, 3 H] + La(acac)₃. Its own record lists a doubt.", "r²SCAN+rVV10": -1.8, "HSE06-D3(BJ)": -1.73, "rev-vdW-DF2": -1.65, "RPBE": -2.04, "ωB97M-V": -2.03}, {"member": "bare monoclinic HfO₂(-111)", "note": "[surface] + 4 Hacac → [vacancy, 4 H] + Hf(acac)₄. Its own record lists a doubt.", "r²SCAN+rVV10": -2.53, "HSE06-D3(BJ)": -2.04, "rev-vdW-DF2": -2.09, "RPBE": -0.85, "ωB97M-V": -2.66}, {"member": "bare monoclinic ZrO₂(-111)", "note": "[surface] + 4 Hacac → [vacancy, 4 H] + Zr(acac)₄. Its own record lists a doubt.", "r²SCAN+rVV10": -2.4, "HSE06-D3(BJ)": -1.87, "rev-vdW-DF2": -1.99, "RPBE": -0.8, "ωB97M-V": -2.54}, {"member": "bare rutile GeO₂(110)", "note": "[surface] + 4 Hacac → [vacancy, 4 H] + Ge(acac)₄. Its own record lists a doubt.", "r²SCAN+rVV10": -1.14, "HSE06-D3(BJ)": -0.68, "rev-vdW-DF2": -0.63, "RPBE": 0.88, "ωB97M-V": -1.29}, {"member": "bare rutile SnO₂(110)", "note": "[surface] + 4 Hacac → [vacancy, 4 H] + Sn(acac)₄. Its own record lists a doubt.", "r²SCAN+rVV10": -1.4, "HSE06-D3(BJ)": -0.76, "rev-vdW-DF2": -0.84, "RPBE": 0.56, "ωB97M-V": -1.49}, {"member": "bare rutile TiO₂(110)", "note": "[surface] + 4 Hacac → [vacancy, 4 H] + Ti(acac)₄. Its own record lists a doubt.", "r²SCAN+rVV10": -1.18, "HSE06-D3(BJ)": -0.45, "rev-vdW-DF2": -0.74, "RPBE": 0.89, "ωB97M-V": -1.15}, {"member": "bare wurtzite ZnO(10-10)", "note": "[surface] + 2 Hacac → [vacancy, 2 H] + Zn(acac)₂. Its own record lists a doubt.", "r²SCAN+rVV10": -0.9, "HSE06-D3(BJ)": -0.82, "rev-vdW-DF2": -0.81, "RPBE": -0.91, "ωB97M-V": -1.04}, {"member": "bare α-Al₂O₃(0001)", "note": "[surface] + 3 Hacac → [vacancy, 3 H] + Al(acac)₃. Its own record lists a doubt.", "r²SCAN+rVV10": -3.23, "HSE06-D3(BJ)": -2.82, "rev-vdW-DF2": -2.81, "RPBE": -2.06, "ωB97M-V": -3.21}, {"member": "bare α-Fe₂O₃(01-12)", "note": "[surface] + 3 Hacac → [vacancy, 3 H] + Fe(acac)₃. In r²SCAN+rVV10 another spin of Fe(acac)₃ lies within 0.3 eV, which the other methods didn't calculate and may prefer. HSE06-D3(BJ) is less sure here. Its own record lists a doubt.", "r²SCAN+rVV10": -1.55, "HSE06-D3(BJ)": -1.62, "rev-vdW-DF2": -0.8, "RPBE": -0.4, "ωB97M-V": -1.92}, {"member": "bare β-Ga₂O₃(010)", "note": "[surface] + 3 Hacac → [vacancy, 3 H] + Ga(acac)₃. Around the vacancy, 1 of the surface's own O has changed site. That state's energy includes this, on which the methods can differ much. The whole face can rebuild to a lower form. Its own record lists a doubt.", "r²SCAN+rVV10": -4.05, "HSE06-D3(BJ)": -3.8, "rev-vdW-DF2": -3.51, "RPBE": -3.03, "ωB97M-V": -4.07}]}, {"quantity": "the energy of the whole removal from the bulk crystal, in eV", "methods_and_checks": ["A model of a step in thermal atomic layer etching. Materials and reagents are varied systematically, so this pair needn't be a known or workable etch. Each value is the energy of its equation's right side less the left, so a large positive one is a very unfavourable step. What isn't in square brackets is a gas. Each gas is the one written molecule, though some would condense or form dimers, as those of Al and Ga do strongly. Plane-wave PAW DFT, with no zero-point terms. Learned potentials proposed the structures, r²SCAN+rVV10 converged them, and any other method is a single point on those. RPBE has no dispersion term, so can put a state that dispersion binds, as it does a large adsorbed molecule, far too high. This sort missed our check against whether acetylacetone etches oxide powders continuously, a little or not at all, which tests only an order. Over 9 cases, the energy of an atom's whole removal from one flat face in r²SCAN+rVV10 put 7 of 20 like pairs (35%) in the measured order, where the mark was 75% and chance gives 50%. So these energies alone don't tell which oxides an acid etches. No other acid was tested. Split afterwards, 4 of 6 pairs of one valence were right, but only 3 of the other 14. The likely reason is that these energies lack the entropy of the gas that is used up, and so favour a metal that takes more ligands. With two or more ligands on the atom, one search alone can miss a far lower form. "], "members": [{"member": "bare CaO(100)", "note": "[Ca's share of the crystal] + 2 Hacac → Ca(acac)₂ + H₂O. It doesn't depend on the face.", "r²SCAN+rVV10": 0.27, "HSE06-D3(BJ)": 0.4, "rev-vdW-DF2": 0.23, "RPBE": -0.44, "ωB97M-V": 0.16}, {"member": "bare CoO(100)", "note": "[Co's share of the crystal] + 2 Hacac → Co(acac)₂ + H₂O. In r²SCAN+rVV10 another spin of Co(acac)₂ lies within 0.3 eV, which the other methods didn't calculate and may prefer. It doesn't depend on the face. Its own record lists a doubt.", "r²SCAN+rVV10": 0.18, "HSE06-D3(BJ)": 0.12, "rev-vdW-DF2": 0.1}, {"member": "bare Cr₂O₃(01-12)", "note": "[Cr's share of the crystal] + 3 Hacac → Cr(acac)₃ + 1.5 H₂O. It doesn't depend on the face. HSE06-D3(BJ) is less sure here. Its own record lists a doubt.", "r²SCAN+rVV10": -0.36, "HSE06-D3(BJ)": -0.27, "rev-vdW-DF2": -0.31, "RPBE": -0.52, "ωB97M-V": -0.41}, {"member": "bare CuO(111)", "note": "[Cu's share of the crystal] + 2 Hacac → Cu(acac)₂ + H₂O. It doesn't depend on the face. Its own record lists a doubt.", "r²SCAN+rVV10": 0.19, "HSE06-D3(BJ)": 0.19, "rev-vdW-DF2": 0.2, "RPBE": -0.29}, {"member": "bare Cu₂O(111)", "note": "[Cu's share of the crystal] + Hacac → Cu(acac) + 0.5 H₂O. It doesn't depend on the face. Its own record lists a doubt.", "HSE06-D3(BJ)": 1.9, "rev-vdW-DF2": 1.73, "RPBE": 1.25}, {"member": "bare MgO(100)", "note": "[Mg's share of the crystal] + 2 Hacac → Mg(acac)₂ + H₂O. It doesn't depend on the face.", "r²SCAN+rVV10": 0.34, "HSE06-D3(BJ)": 0.54, "rev-vdW-DF2": 0.23, "RPBE": -0.28}, {"member": "bare MnO(100)", "note": "[Mn's share of the crystal] + 2 Hacac → Mn(acac)₂ + H₂O. It doesn't depend on the face. Its own record lists a doubt.", "r²SCAN+rVV10": 0.42, "HSE06-D3(BJ)": 0.21, "rev-vdW-DF2": 0.29, "RPBE": -0.3, "ωB97M-V": 0.37}, {"member": "bare NiO(100)", "note": "[Ni's share of the crystal] + 2 Hacac → Ni(acac)₂ + H₂O. In r²SCAN+rVV10 another spin of Ni(acac)₂ lies within 0.3 eV, which the other methods didn't calculate and may prefer. The Ni ion's spin changes, on which methods differ much. It doesn't depend on the face.", "r²SCAN+rVV10": 0.39, "HSE06-D3(BJ)": 0.63, "rev-vdW-DF2": -0.37, "RPBE": -0.69, "ωB97M-V": 0.58}, {"member": "bare anatase TiO₂(101)", "note": "[Ti's share of the crystal] + 4 Hacac → Ti(acac)₄ + 2 H₂O. It doesn't depend on the face. Its own record lists a doubt.", "r²SCAN+rVV10": 0.71, "HSE06-D3(BJ)": 1.28, "rev-vdW-DF2": 0.8, "RPBE": 1.45, "ωB97M-V": 0.73}, {"member": "bare bixbyite In₂O₃(111)", "note": "[In's share of the crystal] + 3 Hacac → In(acac)₃ + 1.5 H₂O. It doesn't depend on the face. Its own record lists a doubt.", "r²SCAN+rVV10": 0.11, "HSE06-D3(BJ)": 0.2, "rev-vdW-DF2": 0.16, "RPBE": -0.19, "ωB97M-V": -0.02}, {"member": "bare bixbyite Sc₂O₃(111)", "note": "[Sc's share of the crystal] + 3 Hacac → Sc(acac)₃ + 1.5 H₂O. It doesn't depend on the face. Its own record lists a doubt.", "r²SCAN+rVV10": -0.13, "HSE06-D3(BJ)": 0.06, "rev-vdW-DF2": -0.1, "RPBE": -0.45, "ωB97M-V": -0.27}, {"member": "bare bixbyite Y₂O₃(111)", "note": "[Y's share of the crystal] + 3 Hacac → Y(acac)₃ + 1.5 H₂O. It doesn't depend on the face.", "r²SCAN+rVV10": -0.24, "HSE06-D3(BJ)": -0.13, "RPBE": -0.67, "ωB97M-V": -0.39}, {"member": "bare hexagonal La₂O₃(0001)", "note": "[La's share of the crystal] + 3 Hacac → La(acac)₃ + 1.5 H₂O. It doesn't depend on the face. Its own record lists a doubt.", "r²SCAN+rVV10": -0.27, "HSE06-D3(BJ)": -0.16, "rev-vdW-DF2": -0.26, "RPBE": -0.94, "ωB97M-V": -0.46}, {"member": "bare monoclinic HfO₂(-111)", "note": "[Hf's share of the crystal] + 4 Hacac → Hf(acac)₄ + 2 H₂O. It doesn't depend on the face. Its own record lists a doubt.", "r²SCAN+rVV10": -0.03, "HSE06-D3(BJ)": 0.32, "rev-vdW-DF2": 0.08, "RPBE": 0.47, "ωB97M-V": -0.21}, {"member": "bare monoclinic ZrO₂(-111)", "note": "[Zr's share of the crystal] + 4 Hacac → Zr(acac)₄ + 2 H₂O. It doesn't depend on the face. Its own record lists a doubt.", "r²SCAN+rVV10": -0.08, "HSE06-D3(BJ)": 0.34, "rev-vdW-DF2": 0.05, "RPBE": 0.42, "ωB97M-V": -0.23}, {"member": "bare rutile GeO₂(110)", "note": "[Ge's share of the crystal] + 4 Hacac → Ge(acac)₄ + 2 H₂O. It doesn't depend on the face. Its own record lists a doubt.", "r²SCAN+rVV10": 1.31, "HSE06-D3(BJ)": 1.49, "rev-vdW-DF2": 1.34, "RPBE": 1.7, "ωB97M-V": 1.12}, {"member": "bare rutile SnO₂(110)", "note": "[Sn's share of the crystal] + 4 Hacac → Sn(acac)₄ + 2 H₂O. It doesn't depend on the face. Its own record lists a doubt.", "r²SCAN+rVV10": 1.11, "HSE06-D3(BJ)": 1.51, "rev-vdW-DF2": 1.19, "RPBE": 1.73, "ωB97M-V": 1.04}, {"member": "bare rutile TiO₂(110)", "note": "[Ti's share of the crystal] + 4 Hacac → Ti(acac)₄ + 2 H₂O. It doesn't depend on the face. Its own record lists a doubt.", "r²SCAN+rVV10": 0.7, "HSE06-D3(BJ)": 1.26, "rev-vdW-DF2": 0.77, "RPBE": 1.31, "ωB97M-V": 0.75}, {"member": "bare wurtzite ZnO(10-10)", "note": "[Zn's share of the crystal] + 2 Hacac → Zn(acac)₂ + H₂O. It doesn't depend on the face. Its own record lists a doubt.", "r²SCAN+rVV10": 0.34, "HSE06-D3(BJ)": 0.34, "rev-vdW-DF2": 0.29, "RPBE": -0.16}, {"member": "bare α-Al₂O₃(0001)", "note": "[Al's share of the crystal] + 3 Hacac → Al(acac)₃ + 1.5 H₂O. It doesn't depend on the face. Its own record lists a doubt.", "r²SCAN+rVV10": -0.31, "HSE06-D3(BJ)": -0.06, "rev-vdW-DF2": -0.24, "RPBE": -0.36, "ωB97M-V": -0.37}, {"member": "bare α-Fe₂O₃(01-12)", "note": "[Fe's share of the crystal] + 3 Hacac → Fe(acac)₃ + 1.5 H₂O. In r²SCAN+rVV10 another spin of Fe(acac)₃ lies within 0.3 eV, which the other methods didn't calculate and may prefer. It doesn't depend on the face. HSE06-D3(BJ) is less sure here. Its own record lists a doubt.", "r²SCAN+rVV10": 0.15, "HSE06-D3(BJ)": 0.04, "rev-vdW-DF2": 0.39, "RPBE": 0.1, "ωB97M-V": -0.05}, {"member": "bare β-Ga₂O₃(010)", "note": "[Ga's share of the crystal] + 3 Hacac → Ga(acac)₃ + 1.5 H₂O. It doesn't depend on the face. Its own record lists a doubt.", "r²SCAN+rVV10": -0.07, "HSE06-D3(BJ)": 0.08, "rev-vdW-DF2": 0.02, "RPBE": -0.11}]}]}